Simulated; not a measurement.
{"material": "amorphous SiO₂/largely crystalline HfO₂ with an oxide layer of 50% Ge and 50% Y", "family": "dipole layers between amorphous silica and largely crystalline hafnia", "design": {"dopant": "Y", "codopant": "Ge", "share": 50}, "added_cations_1e14_per_cm2": {"Ge": 3.63, "Y": 3.63}, "method": "Learned potentials made this structure. NEP89 quenched the two films, and PET-MAD relaxed them, and then, with every mass set to 25 u, melted the middle of the stack at 5000 K, held it at 3200 K for 4.5 ps, cooled it to 1400 K in 9 ps and then to 100 K, and relaxed it. r²SCAN at 500 eV (PAW, Γ point, dipole correction) then relaxed it for up to 12 steps, towards 0.12 eV/Å. Atoms tagged 0 stayed where the potentials put them, and those tagged 2 moved as one body. The undoped stacks' and crystalline oxides' values were calculated beforehand in the DFT code, with the same PAW files. A threshold shift is the vacuum step of a blank, which is the same stack with a layer of HfO₂, less this stack's.", "check_against_measurements": "This method missed its check: for six elements, differences between mean shifts were 0.32 V off, where 0.25 was allowed and predicting no change gives 0.44. That supports a large change's direction, and not its size. The other quantities are unchecked. No measured shift was compared for Ge. Measured with Y alone, in other stacks: −0.14 V for 0.1 nm of its oxide, and −0.22 V for 0.7 nm (Zheng et al., IEEE Transactions on Electron Devices, 2022).", "limits": "There is no silicon channel, gate metal or fixed charge, and the layer was put at the interface by hand. The potentials have no explicit long-range electrostatics. PET-MAD's energies favour large dipoles more than r²SCAN's do, so it probably exaggerates differences between layers. The slab's free faces can set its gap. The melt's height is fixed by an assumed volume for each oxide, which the added thickness mostly repeats.", "note": "This is one small glass. Its step scatters from glass to glass by 0.6 to 1.2 V, depending on the layer, so only the mean of many is a prediction. A state's shares are as the DFT code divides it among the atoms, and another division would give other shares.", "zero_of_the_shifts": "The blank only adds HfO₂ to HfO₂, which should shift nothing, yet its vacuum step lies 0.26 ± 0.05 V from that of the stack with no layer, for an unknown cause. So the zero of these shifts is unsure by about that much, and those from the blank were mostly more negative than the measured ones. This layer's mean shift is negative from the blank and positive from the stack with no layer, so the calculation doesn't show which way it moves a threshold.", "threshold_shift_of_all_cells_V": {"mean": -0.162, "standard_error": 0.073, "cells": 127, "mean_from_the_stack_with_no_layer": 0.098}, "r2SCAN": {"vacuum_step_hafnia_less_silica_eV": -1.357, "slab_gap_eV": 4.347, "highest_filled_state_shares": {"Si": 0.0, "O": 0.95, "Hf": 0.05, "Ge": 0.0, "Y": 0.0}, "lowest_empty_state_shares": {"Si": 0.0, "O": 0.39, "Hf": 0.61, "Ge": 0.0, "Y": 0.0}, "threshold_shift_V": -0.036, "largest_force_left_eV_per_angstrom": 0.808, "dopants": {"Ge": {"effective_coordination_number": 3.9, "oxygen_bond_angstrom": 1.756, "share_of_its_oxygens_on_Si": 0.13, "share_of_its_oxygens_on_Hf": 0.67}, "Y": {"effective_coordination_number": 4.85, "oxygen_bond_angstrom": 2.233, "share_of_its_oxygens_on_Si": 0.35, "share_of_its_oxygens_on_Hf": 0.59}}, "Si_O_Si_bridges": 44, "oxygens_on_one_Si": 8, "O_O_bonds": 0}, "structure_from_the_learned_potentials": {"cell_angstrom": [10.5, 10.5, 29.0], "elements": "Si O O O O O O O O O Si Si O Si O O O O O Si O O Si Si Si O O Si O O O O O Si Si Si Si O O O Si O Si O O Si O Si O O O O O O O Si Si O O Si O Si Si O O Si O O O O O Si Hf Hf O Hf Hf O O O Hf O Hf O O O O O O O O O O O Hf Hf O O O O O O O O O O O Hf O O O Hf O Hf Hf O Hf O O Hf O Hf Hf O O Hf O O Hf O O Hf Hf O Hf O O O Hf O Hf O O Hf O O O Ge O O O O Y O O Y Y O O Ge Y O Ge O O Ge", "tags": "0100100000001111101000011001101000111101010101101010101100100110000111101112121222122222222111221122211212211212121112121222111221112121111212211111111111111111111111", "positions_angstrom": [[1.001, 0.464, 6.208], [0.936, 9.488, 10.106], [0.733, 9.462, 5.581], [10.414, 1.648, 5.866], [2.958, 9.871, 12.046], [9.079, 9.995, 8.545], [3.467, 5.588, 7.42], [7.79, 6.24, 5.22], [2.524, 7.428, 5.595], [0.857, 7.606, 7.533], [3.625, 1.691, 6.672], [9.263, 5.832, 5.802], [8.898, 1.467, 12.5], [4.522, 9.876, 11.749], [7.525, 4.08, 12.213], [6.949, 6.492, 11.487], [10.36, 4.959, 16.444], [1.061, 4.887, 7.769], [0.115, 3.138, 11.507], [0.24, 6.236, 8.162], [2.949, 3.075, 7.158], [9.174, 3.035, 7.899], [0.988, 7.881, 5.93], [8.718, 7.481, 13.599], [1.416, 3.704, 12.282], [4.939, 6.402, 5.272], [7.831, 2.153, 5.842], [9.456, 2.055, 11.096], [0.176, 6.374, 9.822], [4.55, 7.909, 7.352], [4.722, 2.118, 9.998], [6.599, 3.22, 7.899], [0.977, 0.293, 7.814], [2.572, 4.368, 8.032], [6.836, 4.924, 11.081], [0.075, 10.442, 9.12], [0.462, 6.581, 11.46], [7.379, 8.961, 10.388], [10.41, 6.859, 5.21], [5.315, 8.438, 12.055], [3.802, 6.824, 6.387], [8.152, 2.4, 10.157], [9.294, 2.764, 6.276], [7.605, 4.79, 9.632], [5.089, 1.95, 6.004], [6.314, 7.828, 10.901], [2.987, 4.144, 9.546], [7.906, 3.385, 8.877], [1.242, 5.292, 12.094], [3.947, 0.714, 7.905], [2.933, 3.213, 11.834], [9.305, 6.053, 7.427], [10.342, 1.193, 10.075], [6.349, 5.993, 7.382], [5.23, 4.463, 10.991], [4.01, 3.47, 10.609], [7.565, 9.588, 8.876], [6.233, 4.165, 5.445], [1.511, 7.761, 11.78], [6.339, 5.727, 5.775], [6.504, 0.295, 8.65], [4.988, 0.732, 9.144], [1.434, 9.377, 11.684], [2.498, 0.951, 5.76], [7.126, 8.416, 7.857], [6.422, 2.822, 6.312], [9.533, 4.225, 5.55], [9.631, 6.967, 12.338], [5.485, 7.276, 9.627], [1.234, 3.129, 13.842], [4.628, 10.042, 10.154], [5.906, 7.376, 8.087], [1.784, 2.444, 19.732], [8.657, 2.493, 19.646], [10.425, 1.487, 19.798], [8.794, 6.874, 23.361], [5.355, 7.839, 19.745], [1.791, 8.128, 21.777], [3.765, 9.175, 20.048], [1.794, 0.154, 21.972], [3.543, 9.54, 22.261], [5.293, 8.128, 21.779], [7.008, 5.305, 18.535], [0.046, 5.724, 23.785], [3.543, 2.917, 23.732], [8.794, 5.402, 21.975], [0.043, 8.164, 23.734], [5.292, 2.878, 21.776], [7.039, 2.916, 23.731], [7.043, 8.167, 23.736], [3.545, 0.477, 23.785], [1.794, 3.631, 18.173], [3.563, 3.998, 20.043], [2.949, 1.554, 15.464], [3.544, 4.289, 22.26], [0.043, 9.539, 22.263], [5.725, 3.763, 14.632], [7.052, 3.913, 20.126], [0.044, 2.916, 23.73], [7.042, 0.477, 23.79], [1.794, 2.879, 21.776], [5.102, 8.33, 14.997], [0.031, 4.009, 20.097], [3.544, 5.726, 23.788], [8.677, 0.951, 18.066], [8.792, 8.129, 21.779], [5.295, 0.153, 21.971], [10.422, 10.473, 18.36], [5.424, 0.346, 12.685], [5.292, 5.403, 21.972], [5.343, 3.739, 17.95], [7.043, 9.539, 22.265], [0.548, 10.155, 12.761], [1.795, 6.874, 23.359], [5.235, 2.63, 19.669], [8.603, 3.628, 17.906], [6.954, 10.413, 18.134], [8.792, 0.152, 21.976], [6.986, 5.97, 16.774], [5.294, 1.624, 23.359], [4.96, 6.107, 18.957], [8.793, 1.625, 23.36], [5.293, 6.874, 23.361], [7.042, 5.728, 23.785], [2.962, 9.166, 16.932], [6.329, 9.712, 14.211], [3.603, 1.441, 19.872], [0.044, 0.477, 23.786], [1.794, 1.626, 23.359], [5.211, 0.953, 17.864], [10.33, 9.289, 20.02], [3.56, 10.347, 18.475], [7.042, 4.29, 22.26], [1.775, 0.709, 18.335], [0.044, 4.29, 22.26], [6.911, 1.407, 19.709], [7.082, 6.788, 19.973], [7.085, 9.268, 19.851], [8.799, 7.904, 19.714], [1.796, 5.404, 21.969], [0.33, 5.16, 18.402], [3.539, 8.168, 23.731], [8.792, 2.878, 21.777], [3.442, 5.035, 18.02], [8.661, 2.72, 14.985], [8.008, 8.983, 13.428], [5.361, 8.807, 17.891], [4.273, 8.135, 16.532], [7.581, 6.475, 14.028], [10.245, 10.245, 16.116], [3.135, 4.141, 16.077], [9.159, 6.167, 18.869], [4.878, 2.407, 16.027], [9.657, 7.742, 14.967], [1.928, 6.243, 18.467], [5.868, 5.863, 14.997], [7.044, 2.49, 13.463], [6.247, 1.001, 15.031], [7.423, 9.53, 16.137], [9.085, 8.931, 16.078], [10.361, 1.047, 14.183], [4.088, 6.427, 16.504], [1.96, 2.965, 15.538], [9.104, 8.755, 17.873], [0.405, 2.361, 16.205], [9.461, 3.486, 16.288]]}, "structure_after_r2SCAN": {"cell_angstrom": [10.5, 10.5, 29.0], "elements": "Si O O O O O O O O O Si Si O Si O O O O O Si O O Si Si Si O O Si O O O O O Si Si Si Si O O O Si O Si O O Si O Si O O O O O O O Si Si O O Si O Si Si O O Si O O O O O Si Hf Hf O Hf Hf O O O Hf O Hf O O O O O O O O O O O Hf Hf O O O O O O O O O O O Hf O O O Hf O Hf Hf O Hf O O Hf O Hf Hf O O Hf O O Hf O O Hf Hf O Hf O O O Hf O Hf O O Hf O O O Ge O O O O Y O O Y Y O O Ge Y O Ge O O Ge", "tags": "0100100000001111101000011001101000111101010101101010101100100110000111101112121222122222222111221122211212211212121112121222111221112121111212211111111111111111111111", "positions_angstrom": [[1.001, 0.464, 6.208], [0.996, 9.417, 10.033], [0.733, 9.462, 5.581], [10.414, 1.648, 5.866], [2.98, 9.706, 12.018], [9.079, 9.995, 8.545], [3.467, 5.588, 7.42], [7.79, 6.24, 5.22], [2.524, 7.428, 5.595], [0.857, 7.606, 7.533], [3.625, 1.691, 6.672], [9.263, 5.832, 5.802], [8.854, 1.294, 12.335], [4.536, 9.8, 11.742], [7.32, 4.075, 12.416], [6.96, 6.429, 11.426], [10.28, 4.439, 16.314], [1.061, 4.887, 7.769], [0.035, 3.128, 11.42], [0.24, 6.236, 8.162], [2.949, 3.075, 7.158], [9.174, 3.035, 7.899], [0.988, 7.881, 5.93], [8.734, 7.494, 13.45], [1.354, 3.586, 12.239], [4.939, 6.402, 5.272], [7.831, 2.153, 5.842], [9.465, 1.974, 11.02], [0.141, 6.311, 9.802], [4.55, 7.909, 7.352], [4.731, 2.086, 10.011], [6.599, 3.22, 7.899], [0.977, 0.293, 7.814], [2.572, 4.368, 8.032], [6.792, 4.848, 11.131], [0.097, 10.381, 9.1], [0.442, 6.458, 11.419], [7.395, 8.922, 10.381], [10.41, 6.859, 5.21], [5.395, 8.387, 12.055], [3.802, 6.824, 6.387], [8.132, 2.36, 10.134], [9.294, 2.764, 6.276], [7.611, 4.732, 9.711], [5.089, 1.95, 6.004], [6.337, 7.768, 10.862], [2.985, 4.135, 9.542], [7.906, 3.385, 8.877], [1.208, 5.189, 12.085], [3.947, 0.714, 7.905], [2.886, 3.12, 11.785], [9.305, 6.053, 7.427], [10.403, 1.16, 10.018], [6.349, 5.993, 7.382], [5.187, 4.429, 10.984], [3.976, 3.424, 10.598], [7.565, 9.588, 8.876], [6.233, 4.165, 5.445], [1.492, 7.628, 11.725], [6.339, 5.727, 5.775], [6.504, 0.295, 8.65], [4.984, 0.705, 9.144], [1.466, 9.239, 11.606], [2.498, 0.951, 5.76], [7.126, 8.416, 7.857], [6.422, 2.822, 6.312], [9.533, 4.225, 5.55], [9.541, 6.825, 12.205], [5.462, 7.266, 9.616], [1.174, 2.936, 13.724], [4.643, 10.007, 10.151], [5.906, 7.376, 8.087], [1.674, 1.805, 19.514], [8.575, 1.814, 19.445], [10.339, 0.82, 19.632], [8.705, 6.161, 23.148], [5.267, 7.228, 19.509], [1.701, 7.415, 21.564], [3.669, 8.527, 19.871], [1.704, -0.559, 21.759], [3.454, 8.828, 22.048], [5.204, 7.416, 21.566], [6.915, 4.644, 18.325], [-0.043, 5.011, 23.572], [3.454, 2.204, 23.519], [8.704, 4.689, 21.762], [-0.046, 7.451, 23.521], [5.202, 2.165, 21.563], [6.95, 2.203, 23.518], [6.953, 7.454, 23.524], [3.455, -0.236, 23.572], [1.725, 3.03, 17.971], [3.496, 3.361, 19.824], [2.894, 1.048, 15.203], [3.454, 3.576, 22.048], [-0.046, 8.826, 22.05], [5.641, 3.302, 14.507], [6.966, 3.261, 19.907], [-0.045, 2.203, 23.517], [6.953, -0.236, 23.577], [1.704, 2.166, 21.563], [4.862, 8.11, 14.84], [-0.036, 3.325, 19.887], [3.455, 5.014, 23.575], [8.584, 0.231, 17.947], [8.703, 7.416, 21.566], [5.206, -0.56, 21.758], [10.363, 9.801, 18.219], [5.456, 0.233, 12.685], [5.203, 4.69, 21.759], [5.28, 3.136, 17.744], [6.954, 8.826, 22.052], [0.53, 9.97, 12.647], [1.706, 6.161, 23.146], [5.113, 1.987, 19.452], [8.54, 2.958, 17.719], [6.778, 9.85, 17.926], [8.703, -0.561, 21.763], [7.112, 5.256, 16.511], [5.205, 0.911, 23.146], [4.899, 5.512, 18.674], [8.704, 0.912, 23.148], [5.204, 6.161, 23.148], [6.952, 5.015, 23.572], [2.732, 8.527, 16.823], [6.38, 9.209, 14.142], [3.489, 0.794, 19.719], [-0.045, -0.236, 23.573], [1.705, 0.913, 23.146], [5.036, 0.404, 17.693], [10.253, 8.611, 19.875], [3.444, 9.724, 18.319], [6.953, 3.577, 22.048], [1.678, 0.122, 18.133], [-0.045, 3.577, 22.047], [6.788, 0.768, 19.511], [6.979, 6.15, 19.725], [6.994, 8.612, 19.574], [8.714, 7.234, 19.509], [1.707, 4.691, 21.756], [0.298, 4.558, 18.238], [3.45, 7.455, 23.518], [8.703, 2.165, 21.564], [3.383, 4.443, 17.782], [8.523, 2.294, 14.815], [8.403, 9.142, 13.48], [5.179, 8.264, 17.692], [4.081, 7.614, 16.297], [7.195, 7.097, 13.904], [10.156, 9.709, 16.02], [3.065, 3.591, 15.909], [9.094, 5.457, 18.789], [4.81, 1.848, 15.829], [9.654, 7.245, 14.772], [1.896, 5.65, 18.263], [5.946, 5.397, 14.79], [6.944, 2.108, 13.277], [6.338, 0.458, 15.037], [7.367, 8.825, 16.095], [9.071, 8.343, 15.986], [10.028, 0.481, 14.089], [4.14, 5.888, 16.202], [1.89, 2.443, 15.295], [9.292, 7.957, 17.69], [0.318, 1.835, 15.94], [9.395, 2.968, 16.111]]}, "run_times": ["melt and quench of 2 cells with the learned potential PET-MAD, 64 runs (166 atoms): 2,985 to 5,822 s each on 4 vCPUs (AMD EPYC, Intel Xeon).", "r²SCAN relaxation, 128 runs (166 atoms): 103 to 894 s each on 16 vCPUs (AMD EPYC, Intel Xeon).", "HSE06 single point, 4 runs (166 atoms): 470 to 863 s each on 16 vCPUs (AMD EPYC, Intel Xeon)."]}